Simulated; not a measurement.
{"formula": "Sr2MnSbSe5", "space_group": "Cmc2_1", "property": "magnetic moments under pressure", "method": {"name": "r²SCAN+rVV10, from cells of slightly less and more volume with the shape and atoms relaxed, at 0 K", "program": "dft", "known_error": "In our tests of r²SCAN on three strongly magnetic metals, the net moment's fall with pressure was within 12% of the measured one in two of them, but three times too small in YFe₂, and in 29 crystals whose d ln m/d ln V was 1 or more, another meta-GGA found no magnetic order in half, and typically differed by a factor of two in the rest."}, "notes": ["The values leave out spin–orbit coupling.", "The remaining notes are on the crystal's structure and ground state.", "Without a U, r²SCAN+rVV10 can turn an insulating sulfide or selenide with moments into a metal, as r²SCAN did GaV₄S₈ in our tests, though most such metals had no gap in HSE06 either.", "r²SCAN+rVV10 can give a metal moments that are too large, or that the real one lacks, and can choose the wrong order."], "caution": "The crystal's structure or ground state is in some doubt; see the notes after the results.", "values": {"log_moment_slope_with_log_volume": 0.13, "hydrostatic_bulk_modulus_GPa": 43.4}, "structure": {"cell": {"a": 4.148, "b": 18.08, "c": 12.759}, "sites": [["Sr", "4a", 0, 0.1112, 0], ["Sr", "4a", 0, 0.1264, 0.3562], ["Mn", "4a", 0, 0.4479, 0.2638], ["Sb", "4a", 0, 0.2048, 0.6544], ["Se", "4a", 0, 0.026, 0.6688], ["Se", "4a", 0, 0.2853, 0.0049], ["Se", "4a", 0, 0.3138, 0.3166], ["Se", "4a", 0, 0.3493, 0.676], ["Se", "4a", 0, 0.4912, 0.9311]], "relaxed_in": "r²SCAN+rVV10", "starting_structure": "a calculated one from the Alexandria database"}, "ground_state": {"method": "r²SCAN+rVV10", "program": "dft", "energy_above_hull_meV_per_atom": 59, "magnetic_order": "ferromagnetic", "kind_of_order_is_decided_in_this_method": false}, "notes_on_the_results": {"notes": ["With 2% less and more volume (steps of 0.02 in ln V), and the shape and atoms relaxed, in the same magnetic order, the pressure changes by +0.91 and −0.83 GPa, which is a bulk modulus of 43.4 GPa. Each 1% of volume changes a by 0.23%, b by 0.37% and c by 0.40%.", "The integral of the spin density's size, which is 0.54 μB per atom, changes by −0.28% when squeezed and by +0.22% when stretched, so d ln m/d ln V is 0.13. The net moment changes by +0.020 and −0.016 μB per formula unit.", "The remaining notes are on the crystal's structure and ground state.", "The magnetic order is undecided, since the lowest states are too close to rank with confidence."]}, "run_times": {"this_property": ["r²SCAN+rVV10 relaxation in a fixed cell, 8 runs (18 atoms, 180 k-points, spin-polarised): from 3.7 min (5 steps) to 7.9 min (7 steps) on 16 vCPUs (Intel Xeon), summing to 42 min."]}}